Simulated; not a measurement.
{"formula": "CaNi4Zn8", "space_group": "I4/mmm", "property": "orbital make-up of the electronic states", "method": {"name": "r²SCAN, with Löwdin's projections of the states", "program": "our DFT code", "known_error": "In our tests on 61 crystals, our DFT code and VASP agreed within 0.05 eV on a centre and 1 point on a share nine times in ten, but another choice of orbitals often changes a share by 10 to 60% of itself, and typically moves a centre by 0.1 eV, or by 0.3 for an early metal's d and 0.7 for a metal's p."}, "notes": ["Our DFT code projects the states on free atoms' orbitals, made orthogonal by Löwdin's method, and our own script averages over energy, so counts and shares are approximate.", "A shell's centre is the mean energy of the middle 80% of its filled states, over all its element's atoms, and its marks are the means around their 10% and 90% points. Its count includes its share of the bonds, so a formally empty shell has one too.", "In our tests against measurement (in arXiv:1505.05245 and arXiv:2007.11150), r²SCAN put the d states of Zn and Cd 1.6 to 3.2 eV too high.", "Energies are from the Fermi level, and states are counted down to −12 eV, or −17 for Zn 3d. A shell may have gaps between its marks, so its centre is a mean and needn't be a level. Weight in a distant band can pull a mark far out, and the centre too.", "Densities of states are of both spins, and are converged to about 5%, except beside narrow peaks and in dips. Those at the Fermi level are averaged over about 0.1 eV, so beside a steep edge they take in its tail.", "The empty d shell of Ca is projected on for the shares, and not for the counts.", "The d shell of Ca is wide enough to take in part of the neighbours' states, so its weight at the Fermi level can be too high."], "caution": "Some of these results are doubtful; see the notes after them.", "structure": {"cell": {"a": 8.47, "c": 5.009}, "sites": [["Ca", "2a", 0, 0, 0], ["Ni", "8f", 0.25, 0.25, 0.25], ["Zn", "8i", 0.3398, 0, 0], ["Zn", "8j", 0.2729, 0.5, 0]], "relaxed_in": "r²SCAN", "starting_structure": "a calculated one from the Open Quantum Materials Database"}, "values": {"filled_shells": {"Ni 3d": {"electrons_per_atom": 9.1, "centre_eV": -1.82, "lower_mark_eV": -3.2, "upper_mark_eV": -0.8}, "Zn 3d": {"electrons_per_atom": 10.0, "centre_eV": -7.52, "lower_mark_eV": -8.0, "upper_mark_eV": -7.0}}, "states_at_the_fermi_level_per_eV_per_atom": 0.42, "mean_states_per_eV_per_atom_in_ranges_from_the_fermi_level": {"−1.5 to 0 eV": 0.78, "−0.3 to 0 eV": 0.42, "0 to 0.3 eV": 0.44, "0 to 1.5 eV": 0.39}, "shares_at_the_fermi_level_percent": {"Ni 3d": 37, "Ca 3d": 9, "Zn 3d": 1, "the rest": 52}, "states_at_the_fermi_level_per_eV_per_atom_of_its_element": {"Ca 3d": 0.49, "Ni 3d": 0.51, "Zn 3d": 0.01}}, "ground_state": {"method": "r²SCAN", "program": "our DFT code", "energy_above_hull_meV_per_atom": 9, "magnetic_order": "none"}, "notes_on_the_results": {"notes": ["Within 1.5 eV of the Fermi level the density of states, per eV and atom and averaged over about 0.1 eV, is highest (1.88) at the lower end of that range. Within 1.5 eV of the Fermi level it is lowest (0.29) at the upper end of that range.", "The rest of the states lies in shells that aren't named, such as most elements' outer s, or in no orbital, as between the atoms. At the Fermi level it is so large that the named shells are a poor description. Most metals' empty p shells aren't projected on, so their neighbours' counts and shares take in part of that weight."]}, "run_times": {"this_property": ["Our DFT code, r²SCAN single point with density of states, 2 runs (13 atoms, 8×8×8 k-mesh, 15×15×15 k-mesh for the density of states): 31 to 35 s each on 16 vCPUs (AMD EPYC).", "Of these, the runs added for the analysis of the shells (methods run: r²SCAN) used 8.3 vCPU-minutes.", "Of these, the runs added for the analysis of the Fermi level (methods run: r²SCAN) used 9.3 vCPU-minutes.", "A calculation may also rest on runs that weren't added for it."]}}